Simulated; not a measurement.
{"material": "AlN with Ca on 8.33% of the cation sites and Hf on 8.33% of the cation sites, as a (0001) film at +3% biaxial strain", "series": ["AlN with 4 X on cation sites and 4 Hf on cation sites, in a cell of 48 formula units, as a film at +3% strain: the element X changes", "AlN with 4 Ca on cation sites and 4 X on cation sites, in a cell of 48 formula units, as a film at +3% strain: the element X changes", "AlN with 4 Ca on cation sites and 4 Hf on cation sites, in a cell of 48 formula units, as a film: the strain changes", "AlN with n Ca on cation sites and n Hf on cation sites, in a cell of 48 formula units, as a film at +3% strain: the number n changes"], "method": "Plane-wave PAW DFT in our DFT code, with static nuclei, in a neutral periodic cell of 48 formula units, Al40Ca4Hf4N48. Structures were searched with the learned potential PET-MAD, which also proposed the steps, and relaxed on r²SCAN+rVV10's forces at the k-point (¼, ¼, ¼). Values in r²SCAN, PBEsol and LDA are each relaxed again in that functional, on its own lattice, and HSE06's are single points on the r²SCAN+rVV10 structures. Energies, gaps and charges are taken on four k-points that include Γ, after a search for lower electronic states, which also tries spin in the main method, and in the others if the gap is narrow. A gap is between the last filled and the first empty level there, a defect's included. The smooth cutoff is centred at 570 eV, or 510 eV in HSE06. The film is a bulk cell with no surfaces, whose plane is held at this strain from the same composition's stress-free wurtzite phase (positive is tensile). Its height is free. The cations are in one fixed quasi-random arrangement. Coordinations are Hoppe's effective ones, with their weighted bond lengths. The layered structure is the wurtzite's own cell, relaxed with each column's mean buckling held at zero, so it needn't be a minimum. Two cells' levels are lined up by the mean electrostatic potential at their N atoms. There is no vibrational, surface or interface energy.", "known_errors": ["The checks against measurements give mean differences, for r²SCAN+rVV10 unless another method is named. Our marks were set beforehand. A value's is in brackets, and changes between compositions or stresses have to be within 50% of their size, with 80% going the right way.", "The lattice constant a, against AlScN and GaScN films: 0.8% off on 13 values (mark 1%); the changes are 31% off; 9 of 9 go the right way. This met our marks.", "The ratio c/a, against AlScN, AlBN, GaScN and ZnMgO films: 0.9% off on 20 values (mark 1.5%); the changes are 33% off; 12 of 12 go the right way. This met our marks.", "The HSE06 gap, against AlScN, AlBN, AlYN and ZnMgO films: 12% off on 13 values (mark 10%); the changes are 39% off; 7 of 8 go the right way. This missed our marks.", "The dopant's share past which rock salt is lower than wurtzite, against where it first appears in films: 33% off on 4 values (mark 25%). This missed our marks. It's 49% against 35 to 40% in AlScN, 37% against 58% in ZnMgO, and 19% against 30% in AlCrN.", "Other dopants weren't checked, nor the effects of vacancies or strain.", "VASP's r²SCAN+rVV10 differs by 1% on 7 energies (of 339 meV per formula unit on average).", "In undoped crystals, on 33 energies (of 350 meV per formula unit on average), the differences from the RPA are 3% for r²SCAN+rVV10, 5% for r²SCAN, 9% for PBEsol, 6% for LDA and 4% for HSE06.", "A doped cell's stress-free phases are searched twice, the second time harder. So a lower form may remain.", "Another quasi-random arrangement of the dopants changed 36 energies between phases by 5% on average, and 27 meV per formula unit at most."], "energy_over_the_wurtzite_phase_meV_per_formula_unit": {"layered hexagonal (held flat)": {"r²SCAN+rVV10": 179.2, "r²SCAN": 187.6, "PBEsol": 143.1, "LDA": 139.6, "HSE06": 180.8, "methods_agree_on_the_sign": "yes"}}, "lowest_of_these": {"r²SCAN+rVV10": "wurtzite", "r²SCAN": "wurtzite", "PBEsol": "wurtzite", "LDA": "wurtzite", "HSE06": "wurtzite"}, "changes": {"from": "AlN with Ca on 8.33% of the cation sites and Hf on 8.33% of the cation sites, as a (0001) film at 0% biaxial strain", "the layered hexagonal (held flat) phase's energy over the wurtzite phase's, in meV per formula unit": {"r²SCAN+rVV10": -185.2, "r²SCAN": -182.1, "PBEsol": -178.9, "LDA": -185.9, "HSE06": -182.2, "methods_agree_on_the_sign": "yes"}, "the wurtzite phase's gap, in eV": {"r²SCAN+rVV10": 0.03, "r²SCAN": 0.03, "PBEsol": 0.02, "LDA": 0.01, "HSE06": 0.03, "methods_agree_on_the_sign": "too close to tell"}, "the wurtzite phase's last filled and first empty levels, in eV": {"HSE06": [0.08, 0.11]}}, "phases": {"wurtzite": {"search": "PET-MAD relaxed 17 starts, of which 17 kept this phase, and r²SCAN+rVV10 refined 1.", "r²SCAN+rVV10": {"a_A": 3.299, "c_A": 4.911, "c_over_a": 1.488, "mean_u": 0.3984, "least_and_most_buckling_of_a_column_A": [0.17, 0.6], "volume_per_cation_site_A3": 23.14, "by_element": {"Al": {"coordination": 3.9, "bond_A": 1.925, "bader_charge_e": 2.49}, "Ca": {"coordination": 4.2, "bond_A": 2.29, "bader_charge_e": 1.45}, "Hf": {"coordination": 4.2, "bond_A": 2.078, "bader_charge_e": 2.35}, "N": {"coordination": 3.7, "bond_A": 1.943, "bader_charge_e": -2.39}}, "mean_stress_in_the_plane_GPa": 9.9}, "r²SCAN": {"a_A": 3.303, "c_A": 4.923}, "PBEsol": {"a_A": 3.307, "c_A": 4.899}, "LDA": {"a_A": 3.281, "c_A": 4.852}, "gap_eV": {"r²SCAN+rVV10": 2.92, "r²SCAN": 2.94, "PBEsol": 2.5, "LDA": 2.47, "HSE06": 3.73}}, "layered hexagonal (held flat)": {"r²SCAN+rVV10": {"a_A": 3.299, "c_A": 4.391, "c_over_a": 1.331, "mean_u": 0.5, "least_and_most_buckling_of_a_column_A": [0.0, 0.0], "volume_per_cation_site_A3": 20.7, "by_element": {"Al": {"coordination": 4.0, "bond_A": 1.911, "bader_charge_e": 2.51}, "Ca": {"coordination": 4.8, "bond_A": 2.2, "bader_charge_e": 1.37}, "Hf": {"coordination": 4.7, "bond_A": 2.065, "bader_charge_e": 2.35}, "N": {"coordination": 3.9, "bond_A": 1.932, "bader_charge_e": -2.41}}, "mean_stress_in_the_plane_GPa": -10.7}, "r²SCAN": {"a_A": 3.303, "c_A": 4.402}, "PBEsol": {"a_A": 3.307, "c_A": 4.384}, "LDA": {"a_A": 3.281, "c_A": 4.339}, "gap_eV": {"r²SCAN+rVV10": 2.25, "r²SCAN": 2.27, "PBEsol": 1.83, "LDA": 1.77, "HSE06": 3.0}, "last_filled_and_first_empty_levels'_shifts_from_the_wurtzite_phase_eV": {"HSE06": [0.73, -0.01]}}}, "r²SCAN+rVV10_structure_of_the_wurtzite_phase": {"cell_A": [[9.897, 0.0, 0.0], [0.0, 11.428, 0.0], [0.0, 0.0, 9.821]], "fractional_positions": {"Al": "0.0013 0.9990 0.0005; 0.1635 0.2464 0.9972; 0.0003 0.1621 0.2507; 0.1587 0.4065 0.2494; 0.9960 0.9988 0.5034; 0.1597 0.2508 0.5029; 0.9974 0.1659 0.7501; 0.1603 0.4085 0.7521; 0.0077 0.5034 0.9951; 0.1580 0.7554 0.0014; 0.0017 0.6713 0.2560; 0.1566 0.9231 0.2510; 0.9950 0.5003 0.5085; 0.1512 0.7582 0.5059; 0.9972 0.6691 0.7509; 0.1595 0.9207 0.7562; 0.3290 0.9973 0.9992; 0.5009 0.2529 0.0052; 0.3301 0.1736 0.2460; 0.5039 0.4039 0.2486; 0.5021 0.2441 0.4978; 0.3323 0.1571 0.7550; 0.3295 0.4915 0.0135; 0.4965 0.7524 0.9982; 0.5074 0.9273 0.2569; 0.5133 0.7562 0.5080; 0.4967 0.9164 0.7527; 0.8324 0.2500 0.9928; 0.6683 0.1593 0.2562; 0.6732 0.9968 0.5068; 0.8344 0.2467 0.5045; 0.6653 0.1666 0.7457; 0.8391 0.4194 0.7563; 0.6628 0.4994 0.9957; 0.8464 0.7522 0.9971; 0.8365 0.9242 0.2571; 0.6778 0.5016 0.5093; 0.8375 0.7526 0.5070; 0.6782 0.6728 0.7546; 0.8426 0.9150 0.7505", "Ca": "0.3310 0.0068 0.4889; 0.5049 0.4046 0.7441; 0.3299 0.6686 0.7483; 0.6687 0.0025 0.9818", "Hf": "0.3269 0.6724 0.2323; 0.3279 0.4903 0.4813; 0.8390 0.4127 0.2379; 0.6717 0.6731 0.2395", "N": "0.9969 0.0040 0.1946; 0.1582 0.2482 0.1904; 0.9974 0.1649 0.4457; 0.1399 0.4105 0.4399; 0.9987 0.0057 0.6963; 0.1621 0.2450 0.6991; 0.9969 0.1660 0.9447; 0.1670 0.4138 0.9496; 0.0127 0.5088 0.1912; 0.1514 0.7601 0.1962; 0.9958 0.6621 0.4483; 0.1380 0.9083 0.4373; 0.0011 0.4992 0.7028; 0.1390 0.7649 0.6948; 0.0037 0.6639 0.9460; 0.1634 0.9176 0.9540; 0.3315 0.0033 0.2057; 0.5055 0.2432 0.1992; 0.3281 0.2051 0.4321; 0.5220 0.4128 0.4497; 0.3261 0.9948 0.7194; 0.4953 0.2151 0.6830; 0.3330 0.1683 0.9530; 0.4946 0.4202 0.9773; 0.3300 0.4844 0.2195; 0.5012 0.7657 0.1949; 0.3327 0.6773 0.4522; 0.5257 0.9079 0.4451; 0.3077 0.4824 0.6786; 0.5282 0.7586 0.6961; 0.3280 0.6602 0.9944; 0.4744 0.9031 0.9432; 0.6722 0.0004 0.2135; 0.8337 0.2382 0.1921; 0.6723 0.1648 0.4498; 0.8352 0.4154 0.4474; 0.6738 0.9991 0.7078; 0.8348 0.2547 0.6973; 0.6643 0.1991 0.9336; 0.8382 0.4208 0.9591; 0.6598 0.4961 0.1941; 0.8478 0.7581 0.1951; 0.6738 0.6644 0.4473; 0.8355 0.9149 0.4522; 0.6947 0.5142 0.6996; 0.8374 0.7511 0.6987; 0.6697 0.6685 0.9604; 0.8620 0.9037 0.9390"}}, "run_times": ["one phase's search with PET-MAD, and its r²SCAN+rVV10 relaxations in our DFT code, 2 runs (96 atoms): 186 to 216 s each on 8 vCPUs (AMD EPYC).", "one phase's r²SCAN+rVV10 relaxations in our DFT code as a clamped film, with starts and steps from PET-MAD (96 atoms): 198 s on 8 vCPUs (Intel Xeon).", "one route's r²SCAN+rVV10 relaxations and elastic bands in our DFT code, with starts and steps from PET-MAD (96 atoms): 644 s on 8 vCPUs (AMD EPYC 9755).", "r²SCAN+rVV10 single points in our DFT code, with a search for lower electronic states and Bader charges (96 atoms): 430 s on 8 vCPUs (AMD EPYC 9755).", "the phases, bands and saddle relaxed again in r²SCAN, in our DFT code, with steps from PET-MAD (96 atoms): 389 s on 8 vCPUs (AMD EPYC 9755).", "r²SCAN single points in our DFT code, with a search for lower electronic states (96 atoms): 175 s on 8 vCPUs (AMD EPYC 9755).", "the phases, bands and saddle relaxed again in PBEsol, in our DFT code, with steps from PET-MAD (96 atoms): 291 s on 8 vCPUs (AMD EPYC 9755).", "PBEsol single points in our DFT code, with a search for lower electronic states (96 atoms): 56 s on 8 vCPUs (AMD EPYC 9755).", "the phases, bands and saddle relaxed again in LDA, in our DFT code, with steps from PET-MAD (96 atoms): 307 s on 8 vCPUs (AMD EPYC 9755).", "LDA single points in our DFT code, with a search for lower electronic states (96 atoms): 43 s on 8 vCPUs (AMD EPYC 9755).", "HSE06 single points in our DFT code, with a search for lower electronic states (96 atoms): 27 s on one H100."]}